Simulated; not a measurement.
{"formula": "Te6O11Cl2", "space_group": "Cmcm", "property": "spin–orbit splittings at the band edges", "method": {"name": "r²SCAN with spin–orbit coupling", "program": "dft", "known_error": "In our tests on 11 semiconductors with no atom heavier than tellurium, r²SCAN's split-off energies were typically 5% under the measured ones (in Carrier and Wei, arXiv:cond-mat/0403409), while its gaps are usually too narrow, and its spin splittings have had only one test against measurement (Sakano et al., arXiv:1205.3005)."}, "notes": ["The bands, and so the gap, were made self-consistent with spin–orbit coupling, with no atom moved.", "The crystal has an inversion, which with time reversal keeps every level twofold, so no band's spins are split.", "Coordinates of k are in the reciprocal axes of the conventional cell.", "The remaining notes are on the crystal's structure and ground state.", "The gap in r²SCAN+rVV10 is typically 20 to 30% too narrow, by our tests.", "With spin–orbit coupling a gap in r²SCAN+rVV10 is usually too narrow, so it needn't be nearer the real one than the gap without."], "caution": "The crystal's structure or ground state is in some doubt; see the notes after the results.", "values": {"r²SCAN_gap_without_the_coupling_eV": 3.51, "r²SCAN_gap_with_the_coupling_eV": 3.39, "valence_top_at": "near k = (0.17, 0, 0)", "conduction_bottom_at": "near k = (0.29, 0.51, 0)", "valence_spin_splitting_meV": 0, "valence_spin_splitting_coefficient_α_eV_Å": 0, "conduction_spin_splitting_meV": 0, "conduction_spin_splitting_coefficient_α_eV_Å": 0}, "structure": {"cell": {"a": 11.728, "b": 6.833, "c": 15.199}, "sites": [["Te", "8f", 0, 0.0804, 0.139], ["Te", "16h", 0.1573, 0.3679, 0.5882], ["Cl", "8g", 0.1649, 0.3038, 0.25], ["O", "4c", 0, 0.9371, 0.25], ["O", "8f", 0, 0.4214, 0.6152], ["O", "16h", 0.1203, 0.0765, 0.5936], ["O", "16h", 0.1517, 0.3351, 0.0366]], "relaxed_in": "r²SCAN+rVV10", "starting_structure": "a calculated one from the Materials Project"}, "ground_state": {"method": "r²SCAN+rVV10", "program": "dft", "energy_above_hull_meV_per_atom": 0, "magnetic_order": "none"}, "notes_on_the_results": {"notes": ["Without the coupling, the conduction edge at the zone-boundary point k = (0.5, 0.5, 0) has three levels within 201 meV. With it, the second pair of levels there lies 144 meV higher than the first, and the third 244 meV higher. The closest fit to one threefold level has a split-off energy of 113 meV. That doesn't count as a value, since the fit misses one of the levels by 17 meV.", "Without the coupling, the valence edge isn't a threefold level that lies clear of the other bands, so it gets no split-off energy.", "The remaining notes are on the crystal's structure and ground state.", "The ground state's band edges weren't searched for again with spin–orbit coupling, so its gap with that may be too wide."]}, "run_times": {"this_property": ["r²SCAN single point (38 atoms, 16 k-points): 53 s on 4 vCPUs (Intel Xeon).", "r²SCAN single point (38 atoms, 64 k-points): 25 s on 16 vCPUs (Intel Xeon).", "r²SCAN single point with band energies, 2 runs (38 atoms, 16 k-points): 28 s (bands at 22 k-points) and 34 s (bands at 46 k-points) on 16 vCPUs (Intel Xeon).", "r²SCAN+SOC single point with band energies (38 atoms, 16 k-points, with a search for the band edges over many further k-points): 1.9 min on 16 vCPUs (Intel Xeon).", "Together these used 57 vCPU-minutes."]}}